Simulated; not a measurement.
{"formula": "SrMo3O6(PO4)2", "space_group": "P2_1/m", "property": "lattice thermal conductivity", "of": {"temperature_K": 600}, "method": {"name": "the phonons' Boltzmann equation with three-phonon, four-phonon and isotope scattering but none by spins, and wave-like tunnelling between branches, on forces from r²SCAN+U", "program": "The DFT code, and phono3py 4.13, with our own scripts for the force constants, the four-phonon rates and the isotopes' scattering", "known_error": "In our test of r²SCAN near 300 K on 7 crystals with such strongly damped phonons, it was typically a factor of 1.4 from the measured value, and mostly too low. None of those was a metal or a magnet, or held hydrogen. Our first tests had four-phonon rates from the quartic constants alone. With this record's method, on r²SCAN's or r²SCAN+rVV10's forces from the DFT code, 68 crystals' conductivities near 300 K lay a median of 12% above their measured values, and missed them by a factor of 1.3 on average. Most of those have no molecular ion."}, "notes": ["The conductivity is a mean over directions, for the perfect lattice as it is at 0 K, whether or not that survives to this temperature.", "The force constants were fitted to the forces in 70 randomly displaced supercells, with Born charges found by perturbation theory with PBEsol+U, on the crystal as relaxed in that, with a U of 4.38 eV on Mo.", "The forces are those of the ferrimagnetic state that was calculated, at 0 K. Heat that the spins carry is left out, and so is their scattering of phonons. That scattering would lower the lattice's part, above all where the spins are disordered. In our test at 300 K, MnF₂, MnO and MnTe, and NiO and Fe₂O₃ with a U, came out at 0.7 to 1.4 times their measured conductivities, but Cr₂O₃ at 3.4 times.", "The strongest bonds set the cubic forces' share, which says little of a loosely held atom.", "The carriers' medians are weighted by the heat that each mode carries, and that of the free path needn't be the product of the other two. These medians follow whichever modes still carry the heat, so more scattering can raise them.", "The carriers' speed along a direction is only its part that way, and the figures that name no direction are of the mean.", "Branches are counted from the lowest at each wavevector.", "The phonons' mesh has 105 wavevectors, and a listed mode's share of the heat is that of all its equivalent wavevectors together. The modes nearest Γ also stand for the longer waves that the mesh misses, so their shares, and those of the lowest frequencies, depend on the mesh. The four-phonon rates are sampled at random, so the lifetime and share of a mode that is scattered mostly that way can be far off.", "Tunnelling between branches is in the conductivity, and is left out of the shares of the heat and of the medians.", "An element's sites are numbered in the order in which the structure lists them.", "The heat capacity and the diffusivity too are the vibrations' alone.", "Wavevectors q are in the reciprocal axes of the conventional cell.", "The remaining notes are on the crystal's structure and ground state.", "The gap in r²SCAN+U may be too narrow, but a U on Mo or W can also open a gap in a crystal that is really a metal.", "r²SCAN+U can choose the wrong magnetic order, or give one to a crystal that really has none.", "A U can give moments to a compound with one d electron that really has none, as it does the metal SrVO₃, and VO₂, whose ions really pair."], "caution": "Some of these results are doubtful; see the notes after them.", "structure": {"cell": {"a": 8.36, "b": 6.441, "c": 10.668, "beta": 112.74}, "sites": [["Sr", "2e", 0.0111, 0.25, 0.2471], ["Mo", "2e", 0.3352, 0.25, 0.8766], ["Mo", "2e", 0.748, 0.25, 0.5126], ["Mo", "2e", 0.7613, 0.25, 0.8337], ["P", "2e", 0.3431, 0.25, 0.5612], ["P", "2e", 0.3785, 0.25, 0.1998], ["O", "2e", 0.2742, 0.25, 0.6739], ["O", "2e", 0.4377, 0.25, 0.0805], ["O", "2e", 0.5349, 0.25, 0.3331], ["O", "2e", 0.5412, 0.25, 0.6149], ["O", "2e", 0.5589, 0.25, 0.8848], ["O", "2e", 0.8717, 0.25, 0.7029], ["O", "2e", 0.8944, 0.25, 0.4392], ["O", "2e", 0.9289, 0.25, 0.9854], ["O", "4f", 0.2154, 0.0269, 0.861], ["O", "4f", 0.2594, 0.0637, 0.1921], ["O", "4f", 0.2648, 0.0633, 0.4664]], "relaxed_in": "r²SCAN+U (U = 2.7 eV on Mo)", "starting_structure": "a measured one from the Crystallography Open Database"}, "values": {"conductivity_W_per_m_K": 1.3, "conductivity_by_axis_W_per_m_K": {"a": 0.89, "b": 1.7, "c": 1.4}, "principal_conductivities_W_per_m_K": [0.83, 1.4, 1.7], "isotopically_pure_conductivity_W_per_m_K": 1.3, "conductivity_in_100_nm_grains_W_per_m_K": 1.2, "conductivity_by_axis_within_one_100_nm_grain_W_per_m_K": {"a": 0.83, "b": 1.6, "c": 1.3}, "frequency_below_which_heat_is_carried_in_100_nm_grains_cm-1": {"50%": 65, "90%": 534}, "percent_of_heat_by_the_lowest_three_branches_in_100_nm_grains": 49, "lattice_thermal_diffusivity_mm2_per_s": 0.48, "isochoric_heat_capacity_MJ_per_m3_K": 2.75, "heat_carriers": {"median_free_path_nm": 5.7, "median_speed_km_per_s": 2.4, "median_lifetime_ps": 2.1, "percent_of_heat_capacity_that_carries_half_the_heat": 0.83}, "heat_carriers_along_the_best_direction": {"median_speed_km_per_s": 1.9, "median_lifetime_ps": 1.6, "percent_of_heat_capacity_that_carries_half_the_heat": 0.99}, "heat_carriers_along_the_worst_direction": {"median_speed_km_per_s": 2.0, "median_lifetime_ps": 4.8, "percent_of_heat_capacity_that_carries_half_the_heat": 0.14}, "frequency_below_which_heat_is_carried_cm-1": {"50%": 59, "90%": 388}, "percent_of_heat_by_frequency_cm-1": {"0 to 100": 72, "100 to 200": 11, "200 to 300": 4, "300 to 400": 3, "400 to 500": 0, "500 to 600": 1, "600 to 700": 1, "700 to 800": 1, "800 to 900": 1, "900 to 1000": 2, "over 1000": 4}, "percent_of_heat_by_branch": {"1": 20, "2": 22, "3": 12, "4": 4, "5": 6, "6": 2, "7 to 120": 35}, "modes_that_carry_the_most_heat": [{"branch": 3, "at": "q = (0, 1/7, 0)", "equivalent_wavevectors": 2, "frequency_cm-1": 47, "speed_km_per_s": 4.8, "lifetime_ps": 6.0, "percent_of_heat": 3.7}, {"branch": 3, "at": "q = (1/5, 0, 0)", "equivalent_wavevectors": 2, "frequency_cm-1": 40, "speed_km_per_s": 4.3, "lifetime_ps": 5.7, "percent_of_heat": 3.5}, {"branch": 2, "at": "q = (1/5, 1/7, 0)", "equivalent_wavevectors": 4, "frequency_cm-1": 37, "speed_km_per_s": 3.1, "lifetime_ps": 6.0, "percent_of_heat": 3.2}, {"branch": 2, "at": "q = (0, 1/7, 1/3)", "equivalent_wavevectors": 4, "frequency_cm-1": 49, "speed_km_per_s": 3.5, "lifetime_ps": 3.4, "percent_of_heat": 2.7}, {"branch": 7, "at": "q = (0, 0, 1/3)", "equivalent_wavevectors": 2, "frequency_cm-1": 73, "speed_km_per_s": 5.3, "lifetime_ps": 2.1, "percent_of_heat": 2.5}, {"branch": 1, "at": "q = (0, 1/7, 0)", "equivalent_wavevectors": 2, "frequency_cm-1": 14, "speed_km_per_s": 2.5, "lifetime_ps": 14, "percent_of_heat": 2.3}, {"branch": 5, "at": "q = (1/5, 0, −1/3)", "equivalent_wavevectors": 2, "frequency_cm-1": 68, "speed_km_per_s": 5.1, "lifetime_ps": 2.1, "percent_of_heat": 2.3}, {"branch": 2, "at": "q = (0, 0, 1/3)", "equivalent_wavevectors": 2, "frequency_cm-1": 34, "speed_km_per_s": 3.0, "lifetime_ps": 5.8, "percent_of_heat": 2.2}], "heat_capacity_weighted_anharmonic_linewidth_percent_of_frequency": 4.5, "cubic_forces_at_classical_thermal_displacements_percent_of_harmonic": 20, "four_phonon_percent_of_heat_carrying_phonons_scattering": 19, "tunnelling_percent_of_conductivity": 40}, "ground_state": {"method": "r²SCAN+U", "program": "dft", "energy_above_hull_meV_per_atom": 1, "magnetic_order": "ferrimagnetic", "kind_of_order_is_decided_in_this_method": false}, "notes_on_the_results": {"notes": ["The isotopes' scattering is by Tamura's formula, with each atom's density of modes from our own sum over 8,333 wavevectors, in place of phono3py's widths.", "The four-phonon rates are our own sum of the golden rule. Beside the quartic constants, their amplitude has the cubic ones in second order, which cancel much of the quartic term where stiff bonds swing.", "Resonances, which the three-phonon rates already count, are subtracted from the four-phonon ones, and a rate that then falls below zero is set to zero.", "The direction of the lowest principal value lies 5° from the normal to b and c.", "The conductivity along c may not be converged, since the mesh of phonons has no more wavevectors along c than the coarser one that checks it.", "The conductivity would be 15% higher without four-phonon scattering, and unchanged in the relaxation-time approximation.", "Our own correction for the longest sound waves, which phono3py's mesh samples poorly, gives 10% of the conductivity.", "The grains' walls are taken to scatter every phonon. The conductivity in grains includes 0.53 W/(m K) of tunnelling, which was calculated again with the walls' scattering added to the modes' widths. The values by axis within one grain include tunnelling.", "Tunnelling isn't calculated again for the mean values without four-phonon scattering and with one isotope of each element, but is held at 0.53 W/(m K).", "By the fitted force constants, the lowest optical mode at Γ is 46 cm⁻¹, moving the atoms mostly along b, with 54% of its kinetic energy on Sr, 28% on O and 18% on Mo (16% on Mo1); and the lowest mode of the waves that double the cell, at q = (1/2, 0, 0), is 30 cm⁻¹, moving the atoms mostly along b, with 41% of its kinetic energy on Mo (18% on Mo2 and 12% on Mo3), 39% on O and 13% on P. Under 40 cm⁻¹ the fit can be off by tens of cm⁻¹, and can hide a weak instability. A mode can be low because its atoms are heavy, so these shares needn't show which atom is held most loosely.", "At 600 K its phonons are strongly damped. Heat then also shifts their frequencies, which is left out, and can change the value by a third or more.", "A separate calculation of its harmonic spectrum, by frozen waves, found no imaginary mode at its own wavevectors.", "The remaining notes are on the crystal's structure and ground state.", "Its opposed Mo moments are equal, as in an antiferromagnet, and it counts as ferrimagnetic only because no symmetry relates their sites.", "A U works against bonds between atoms of Mo or W, and favours moments in their place. In this crystal, atoms of Mo or W have moments, and their polyhedra share edges or faces. Not all such neighbours really bond. But if these do, their moments, their couplings and the gap may be false, and a form with shorter bonds may be more stable. An oxide may also seem much more stable than it is: of 36 with such moments, the U lowered the energy above the hull in 28, and by over 100 meV per atom in 11."]}, "run_times": {"this_property": ["Drawing of randomly displaced supercells: 6 s on 4 vCPUs (AMD EPYC).", "r²SCAN+U single point, 74 runs (spin-polarised): from 45 s (120 atoms, 4 k-points) to 7.6 min (200 atoms, 12 k-points) on 16 vCPUs (AMD EPYC), summing to 2.3 h.", "PBEsol+U single point, 3 runs (40 atoms, spin-polarised): from 15 s (24 k-points) to 33 s (72 k-points) on 16 vCPUs (AMD EPYC), summing to 64 s.", "PBEsol+U search for the lowest filling of the orbitals (40 atoms, 9 k-points, spin-polarised, light settings): 3.7 min on 4 vCPUs (AMD EPYC).", "PBEsol+U relaxation (40 atoms, 24 k-points, spin-polarised, 7 steps): 30 s on 16 vCPUs (AMD EPYC).", "PBEsol+U single point with band energies, 2 runs (40 atoms, 72 k-points, spin-polarised): 45 s (bands at 27 k-points) and 67 s (bands at 62 k-points) on 16 vCPUs (AMD EPYC).", "PBEsol+U DFPT permittivity and Born charges with their ground state (40 atoms, 36 k-points, further k-points of its own for the field's response, spin-polarised): 5.1 min on 16 vCPUs (AMD EPYC).", "phono3py and our own script, phonon Boltzmann transport with three-phonon scattering and randomly sampled four-phonon processes, after a fit of force constants to given forces (40 atoms, 105 three-phonon q-points): 27 min on 16 vCPUs (AMD EPYC).", "Together these used 46 vCPU-hours."]}}